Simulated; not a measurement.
{"formula": "VFe5", "space_group": "P4/mmm", "property": "plasma frequency and Fermi velocity", "method": {"name": "r²SCAN", "program": "The DFT code and BoltzTraP2 26.3.1", "known_error": "In our tests on 28 metals, its plasma frequencies missed the measured ones by 13% in the median and were mostly too high, most of all in the magnets Fe and FeSn, at 1.7 and 2.6 times the measured."}, "notes": ["BoltzTraP2 interpolated the bands from 270 irreducible k-points. The sums over the Fermi surface are at 300 K, without spin–orbit coupling. The plasma frequency is Drude's, unscreened. All electrons are taken to have one mean free path λ, which isn't calculated. Correlations that make electrons heavier are left out.", "These are the figures of the magnetic order that is given, and can change much with that order.", "The remaining notes are on the crystal's structure and ground state.", "r²SCAN puts the magnetic metals Cr, Fe and Co too low in energy beside many of their compounds, so one that has been made can seem unstable, most of all where that element is among its competing phases.", "r²SCAN can give a metal moments that are too large, or that the real one lacks, and can choose the wrong order."], "structure": {"cell": {"a": 2.906, "c": 8.483}, "sites": [["V", "1a", 0, 0, 0], ["Fe", "1d", 0.5, 0.5, 0.5], ["Fe", "2g", 0, 0, 0.3352], ["Fe", "2h", 0.5, 0.5, 0.1691]], "relaxed_in": "r²SCAN", "starting_structure": "a calculated one from the Alexandria database"}, "values": {"plasma_frequency_eV": 4.42, "rms_fermi_velocity_1e5_m_per_s": 4.22, "resistivity_times_mean_free_path_1e-16_ohm_m2": 11.8, "lowest_plasma_frequency_eV": 4.35, "highest_plasma_frequency_eV": 4.56, "resistivity_times_mean_free_path_along_best_axis_1e-16_ohm_m2": 10.9, "resistivity_times_mean_free_path_along_worst_axis_1e-16_ohm_m2": 12.3, "spin_polarisation_of_current_percent": 2}, "ground_state": {"method": "r²SCAN", "program": "dft", "energy_above_hull_meV_per_atom": 25, "magnetic_order": "ferrimagnetic"}, "notes_on_the_results": {"notes": ["The plasma frequency is 4.35 eV in the ab plane and 4.56 along c, with a root mean square of 4.42.", "The resistivity times λ is 12.3 × 10⁻¹⁶ Ω m² in the ab plane and 10.9 along c, with a harmonic mean of 11.8.", "The mean plasma frequency is 3.16 eV for the majority spin and 3.09 eV for the minority spin, which add in squares. In these sums the two spins have 0.19 and 0.31 states per eV and atom, with root-mean-square velocities of 4.85 and 3.77 × 10⁵ m/s. With one relaxation time, the current's spin polarisation is 2%, in favour of the majority spin."]}, "run_times": {"this_property": ["r²SCAN single point with band energies (6 atoms, 1,152 k-points, bands at 105 k-points, spin-polarised): 26 s on 4 vCPUs (AMD EPYC).", "r²SCAN single point with band energies, 2 runs (6 atoms, 1,152 k-points, spin-polarised): 13 s (bands at 270 k-points) and 15 s (bands at 320 k-points) on 16 vCPUs (AMD EPYC).", "BoltzTraP2, band interpolation and Boltzmann transport, 2 runs (6 atoms, 14 bands): 7 s (105 irreducible k-points) and 7 s (270 irreducible k-points) on 4 vCPUs (AMD EPYC).", "Together these used 10 vCPU-minutes."]}}